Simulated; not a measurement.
{"formula": "Ba3SrMg4F16", "space_group": "Cm", "property": "electronic permittivity and Born charges", "method": {"name": "HSE06 perturbation theory, with the ions held, on the structure from r²SCAN", "program": "dft", "known_error": "In our tests of HSE06 on 19 crystals without moments, the electronic permittivity was typically 2% from the measured one, and at worst 35% too low."}, "notes": ["The indices and the reflectance, at normal incidence, hold well below the gap and above the vibrations, and the polarisability is by Clausius and Mossotti's relation. A single permittivity is a mean over directions, and the single index and the reflectance follow from the mean electronic permittivity. The principal indices are listed lowest first, and the birefringence is their spread.", "Tensors have x along a and y in the plane of a and b, and a Born tensor is that of the atom at its site's listed position, with a row for each direction of the field. An element's sites are numbered in the structure's order.", "The structure's stability wasn't tested in HSE06.", "The remaining notes are on the crystal's structure and ground state.", "The gap of a halide in r²SCAN is typically 25 to 35% too narrow, by our tests."], "values": {"electronic_permittivity": 2.14, "refractive_index": 1.46, "principal_refractive_indices": [1.448, 1.467, 1.475], "birefringence": 0.027, "reflectance_below_the_gap": 0.035, "electronic_polarisability_Å3_per_formula_unit": 22.4, "electronic_permittivity_tensor": [[2.12, 0, -0.03], [0, 2.17, 0], [-0.03, 0, 2.13]], "born_charges_e": [{"site": "Ba1", "mean": 2.6, "tensor": [[2.35, 0, -0.1], [0, 2.84, 0], [-0.1, 0, 2.63]]}, {"site": "Ba2", "mean": 2.6, "tensor": [[2.24, 0, -0.07], [0, 2.85, 0], [-0.09, 0, 2.73]]}, {"site": "Ba3", "mean": 2.6, "tensor": [[2.66, 0, -0.13], [0, 2.77, 0], [-0.11, 0, 2.36]]}, {"site": "Sr", "mean": 2.46, "tensor": [[2.48, 0, -0.12], [0, 2.6, 0], [-0.1, 0, 2.32]]}, {"site": "Mg1", "mean": 2.02, "tensor": [[1.99, 0, -0.02], [0, 2.01, 0], [-0.09, 0, 2.07]]}, {"site": "Mg2", "mean": 2.01, "tensor": [[1.96, 0, -0.04], [0, 2.0, 0], [-0.11, 0, 2.08]]}, {"site": "Mg3", "mean": 2.03, "tensor": [[2.07, 0, -0.06], [0, 2.0, 0], [0.01, 0, 2.0]]}, {"site": "Mg4", "mean": 2.02, "tensor": [[2.03, 0, -0.04], [0, 1.99, 0], [0.03, 0, 2.03]]}, {"site": "F1", "mean": -1.12, "tensor": [[-0.92, 0, 0.13], [0, -1.3, 0], [0.15, 0, -1.14]]}, {"site": "F2", "mean": -1.13, "tensor": [[-0.94, 0, 0.07], [0, -1.29, 0], [0.09, 0, -1.15]]}, {"site": "F3", "mean": -1.12, "tensor": [[-1.11, 0, 0.11], [0, -1.3, 0], [0.08, 0, -0.96]]}, {"site": "F4", "mean": -1.11, "tensor": [[-1.08, 0, 0.08], [0, -1.3, 0], [0.05, 0, -0.95]]}, {"site": "F5", "mean": -1.18, "tensor": [[-1.34, 0, 0.04], [0, -1.18, 0], [0.08, 0, -1.02]]}, {"site": "F6", "mean": -1.21, "tensor": [[-1.43, 0, 0.02], [0, -1.21, 0], [0.05, 0, -0.98]]}, {"site": "F7", "mean": -1.18, "tensor": [[-1.1, 0, 0.14], [0, -1.26, 0], [0.13, 0, -1.18]]}, {"site": "F8", "mean": -1.19, "tensor": [[-1.04, 0, 0.13], [0, -1.33, 0], [0.13, 0, -1.2]]}, {"site": "F9", "mean": -1.11, "tensor": [[-1.26, 0, -0.06], [0, -1.05, 0], [-0.05, 0, -1.02]]}, {"site": "F10", "mean": -1.12, "tensor": [[-1.23, 0, -0.04], [0, -1.05, 0], [-0.04, 0, -1.07]]}, {"site": "F11", "mean": -1.12, "tensor": [[-1.1, 0, -0.09], [0, -1.05, 0], [-0.1, 0, -1.22]]}, {"site": "F12", "mean": -1.08, "tensor": [[-1.03, 0, -0.08], [0, -0.95, 0], [-0.09, 0, -1.28]]}, {"site": "F13", "mean": -1.14, "tensor": [[-1.02, 0, 0.11], [0, -1.2, 0], [0.12, 0, -1.2]]}, {"site": "F14", "mean": -1.18, "tensor": [[-1.13, 0, 0.13], [0, -1.26, 0], [0.14, 0, -1.16]]}, {"site": "F15", "mean": -1.19, "tensor": [[-1.01, 0, -0.07], [0, -1.18, 0], [-0.11, 0, -1.38]]}, {"site": "F16", "mean": -1.16, "tensor": [[-1.04, 0, -0.04], [0, -1.16, 0], [-0.08, 0, -1.3]]}]}, "structure": {"cell": {"a": 18.437, "b": 4.078, "c": 11.54, "beta": 128.23}, "sites": [["Ba", "2a", 0, 0, 0], ["Ba", "2a", 0.0045, 0, 0.5017], ["Ba", "2a", 0.2978, 0, 0.0508], ["Sr", "2a", 0.3107, 0, 0.5657], ["Mg", "2a", 0.5651, 0, 0.7959], ["Mg", "2a", 0.5645, 0, 0.2948], ["Mg", "2a", 0.7357, 0, 0.2246], ["Mg", "2a", 0.7368, 0, 0.7118], ["F", "2a", 0.0662, 0, 0.2939], ["F", "2a", 0.0724, 0, 0.7984], ["F", "2a", 0.2303, 0, 0.212], ["F", "2a", 0.2334, 0, 0.6995], ["F", "2a", 0.4524, 0, 0.5863], ["F", "2a", 0.4513, 0, 0.0855], ["F", "2a", 0.4791, 0, 0.8396], ["F", "2a", 0.482, 0, 0.3459], ["F", "2a", 0.6193, 0, 0.1908], ["F", "2a", 0.6258, 0, 0.6991], ["F", "2a", 0.6745, 0, 0.0031], ["F", "2a", 0.676, 0, 0.4977], ["F", "2a", 0.8095, 0, 0.4383], ["F", "2a", 0.8153, 0, 0.9257], ["F", "2a", 0.846, 0, 0.2355], ["F", "2a", 0.8474, 0, 0.7217]], "relaxed_in": "r²SCAN", "starting_structure": "a calculated one from the Materials Project"}, "ground_state": {"method": "r²SCAN", "program": "dft", "energy_above_hull_meV_per_atom": 14, "magnetic_order": "none"}, "run_times": {"this_property": ["HSE06 single point (24 atoms, 12 k-points): 22 s on 16 vCPUs (AMD EPYC).", "HSE06 DFPT permittivity and Born charges with their ground state (24 atoms, 12 k-points, further k-points of its own for the field's response): 84 s on 16 vCPUs (AMD EPYC).", "Together these used 28 vCPU-minutes."]}}